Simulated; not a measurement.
{"formula": "KFePuS3", "space_group": "P2_1/m", "property": "band gap", "method": {"name": "HSE06, without phonons or spin–orbit coupling", "program": "dft", "known_error": "We have no test on such magnets, and in our tests on four magnetic dioxides of actinides HSE06 missed the measured gap by 0.3 eV on average."}, "notes": ["Whether the gap is direct is judged in the zone of the magnetic cell, which is twice as large as the crystal's primitive cell and folds its bands.", "HSE06 can open a false gap in a magnetic chalcogenide, pnictide or intermetallic compound of V, Cr, Fe, Co or Ni that is really a metal, or make a real gap far too wide: in one of our tests three times the measured one.", "HSE06 with spin–orbit coupling isn't set up here for magnets.", "Spin–orbit coupling, which is left out, splits a partly filled f shell, and may change this gap markedly.", "The remaining notes are on the crystal's structure and ground state.", "A partly filled 5f shell has several states in r²SCAN, and a calculation can end in one that is up to 0.1 eV per atom above the lowest, with another gap and another ranking of the magnetic orders.", "r²SCAN puts the filled 5f levels of plutonium too high and the empty ones too low, so the real gap may be much wider than r²SCAN's.", "r²SCAN+rVV10 can choose the wrong magnetic order, or give one to a crystal that really has none."], "caution": "Some of these results are doubtful; see the notes after them.", "structure": {"cell": {"a": 8.825, "b": 3.96, "c": 9.051, "beta": 105.32}, "sites": [["K", "2e", 0.1919, 0.25, 0.2222], ["Fe", "2e", 0.0715, 0.25, 0.5872], ["Pu", "2e", 0.6649, 0.25, 0.1606], ["S", "2e", 0.1164, 0.25, 0.847], ["S", "2e", 0.5518, 0.25, 0.8448], ["S", "2e", 0.8015, 0.25, 0.4798]], "relaxed_in": "r²SCAN+rVV10", "starting_structure": "a calculated one from the Alexandria database"}, "values": {"band_gap_eV": 1.4, "gap_type": "indirect", "least_direct_gap_eV": 1.86, "band_gap_with_spin_orbit_eV": null}, "ground_state": {"method": "r²SCAN+rVV10", "program": "dft", "energy_above_hull_meV_per_atom": 42, "band_gap_eV": 0.06, "band_gap_with_spin_orbit_eV": 0.0, "magnetic_order": "antiferromagnetic", "kind_of_order_is_decided_in_this_method": false}, "notes_on_the_results": {"notes": ["HSE06's state is the lower of two that were found with the d or f orbitals filled differently, by 16 meV per atom.", "The remaining notes are on the crystal's structure and ground state.", "The ground state's moments on plutonium are the spins alone, without the orbital moments that spin–orbit coupling brings. The real moments on plutonium, and their order, may be quite different, or they may vanish.", "The magnetic order is undecided, since the lowest states are too close to rank with confidence."]}, "run_times": {"this_property": ["HSE06 single point with band energies, 2 runs (24 atoms, 18 k-points, bands at 9 k-points, spin-polarised): 31 to 35 min each on 32 vCPUs (Intel Xeon).", "PBEsol+U single point, 2 runs (24 atoms, 6 k-points, spin-polarised): 75 s to 3.5 min each on 4 vCPUs (Intel Xeon).", "PBEsol+U search for the lowest filling of the orbitals (24 atoms, 6 k-points, spin-polarised, light settings): 14 min on 4 vCPUs (Intel Xeon).", "Together these used 36 vCPU-hours."]}}